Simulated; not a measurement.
{"property": "core-level binding energies and their shifts (XPS)", "surface": "bare monoclinic HfO₂(001)", "species": "H2O (water), after a reaction on the surface. It is split into OH (bonded to the surface's Hf) and H (bonded to the surface's O). Within the adsorbate 1 O–H bond opened. Within the slab 2 Hf–O bonds opened and 2 Hf–O bonds formed.", "structure_from": "r²SCAN+rVV10 in our DFT code relaxed it, after a search with a learned potential. That search was for the whole adsorbate and met this product on the way, so other products may lie lower, and the barrier to it wasn't calculated. In that functional it lies at -2.58 eV from the clean slab and the free adsorbate.", "series": ["Core levels of the products of the adsorption of the hydrides of C, N, O and F on bare monoclinic HfO₂(001), changing the element", "Core levels of the products of the adsorption of water and the alcohols, ROH, on bare monoclinic HfO₂(001), changing the group R", "Core levels of the products of the adsorption of OHx on bare monoclinic HfO₂(001), changing the number of H", "Core levels of the products of the adsorption of oxidants on bare monoclinic HfO₂(001), changing the oxidant", "Core levels of the products of the adsorption of H2O on bare HfO₂, changing its form and face", "Core levels of the products of the adsorption of H2O on monoclinic HfO₂(001), changing how the surface is ended"], "slab": "The slab was cut from the bulk crystal, with 4 trilayers, of which the lowest is held. Its back is bare and relaxed. Here its cell has 65 O, 32 Hf and 2 H in all, on 1.06 nm², which makes 0.95 of the added species per nm². The clean face is metastable, as a rearranged form of a slab of 96 atoms lies about 0.4 eV lower in r²SCAN+rVV10.", "definition": "A binding energy is the energy that takes one electron out of that atom's core shell, with the other electrons relaxed and the nuclei held, as in the main line of an X-ray photoelectron spectrum (XPS). It counts from the clean face's vacuum level, with the substrate's own lines held where they are on the clean face, as spectra are aligned in practice. A measured spectrum counts from the sample's Fermi level, and so lies several eV lower, so it's the distances between the lines here, the substrate's included, that compare with one. A shift is this line less the other, so that a positive one is a higher binding energy. Its initial-state part is the change in the depth of the shell's Kohn–Sham level without a hole, and its final-state part is the rest, which is negative where the hole is better screened. Satellites, multiplets and vibrations are left out.", "method": "Plane-wave PAW DFT in VASP 6.6.1, in r²SCAN, HSE06 and PBEsol, all on that one structure, with a cutoff of 450 eV, real-space projectors, Gaussian smearing of 0.05 eV, the Γ point, and the Coulomb kernel cut off across the vacuum. The PAW files are O, Hf_sv_GW and H. Each energy is the difference of two self-consistent total energies, with and without the hole (ΔSCF). The hole is spherical and has no spin, and the rest of the core is frozen. The runs have no spin. The electron leaves the slab. Our own classical correction turns the thin slab, with a hole in every cell, into a thick solid with one hole. It treats the hole as a charge in a layered dielectric (after Komsa and Pasquarello, Phys. Rev. Lett. 110, 095505, 2013), whose permittivity is the slab's own answer to a field in r²SCAN. With a hole the bands' fillings are held, with few or no empty bands, so VASP's warnings of too few bands and of their order are expected. The energy is minimised until a step gains under 3 meV, or for at most 16 steps (twice, if those still gain over 30), in PBEsol from the ground state's orbitals, and then in each other functional from the last one's. That aims at the state which grows out of the ground state, though where the hole pulls an empty level down, electrons can drift into it. Charges are Bader's, from critic2, and count the hole's own. They're only a rough guide to a shift, since a hole makes its atom's basin swell, and the border between two atoms of one element moves easily. So a species' gain of Bader electrons overstates what the hole draws from the slab, most of all where its atom is bonded to the surface. A bond here is a distance within about 0.4 Å of the sum of two covalent radii.", "scale": "The calculation gives only differences, so each functional is made to match one measured line of each element, which no shift depends on: O 1s at 539.9 eV in H2O gas (as given by Ozaki et al., 2016); Hf 4f7/2 at 14.2 eV from the Fermi level in hafnium (as given by the X-Ray Data Booklet), with HSE06 made to match r²SCAN on HfCl4 gas instead. ", "known_errors": "Our lab check was on OH, water and small molecules on oxides, half of them on TiO₂. r²SCAN missed 14 measured shifts between two lines of one element in one sample by 0.30 eV on average, or 11% of their mean size (HSE06 by 0.31 eV and PBEsol by 0.29 eV), and by 1.1 at most, and had the right sign in 14 of the 14 of 0.2 eV or more. It missed 4 distances between lines of unlike elements by 0.34 eV on average, or 0.16% (HSE06 by 0.26 eV and PBEsol by 0.53 eV), and by 0.5 at most. That met our own marks. It had no case like this one, with such a species on this sort of substrate, so these values' errors may be larger. A transition metal's own line in a compound is less sure: r²SCAN missed 6 measured shifts of Ti, Cr, Fe and Co between gases by 0.45 eV on average, or 18% (HSE06 by 0.30 eV). The scale of Hf is set in a metallic crystal, and carries over to other materials less well. On such scales r²SCAN's binding energies of gases were off from measurements by -0.1 to +0.1 eV for Sn, -1.2 to -0.3 eV for Ti, -1.1 to -0.3 eV for Cr, +0.3 to +0.4 eV for Fe and +0.2 to +0.9 eV for Co (at most 0.3%), and no other element was tested. A distance between such a line and another element's has that error too, and shifts between like compounds should be surer. On the molecules by which we chose the PAW files, r²SCAN's shifts differed on average from those of all-electron PySCF, whose whole core relaxes, by 0.03 eV for O (2%; 8 molecules; 0.05 eV in the final-state part alone) and 0.04 eV for Hf (2%; 3 molecules; 0.25 eV in the final-state part alone). In tests on a few insulators and semiconductors, a line moved by 0.03 eV on average and 0.16 at most with the holes twice as far apart, at the same coverage (21 holes, in PBEsol); by 0.03 eV on average and 0.10 at most with a thicker slab (9 holes, in PBEsol); by 0.01 eV on average and 0.08 at most with a finer k-mesh (15 holes, in PBEsol); by 0.03 eV on average and 0.13 at most with a cutoff of 600 eV and exact projectors (9 holes, in r²SCAN). Between our thin slabs of one compound, the distance of the substrate's own lines from each other varies by up to about 0.4 eV (0.7 in SrTiO₃). No shift of a surface species from a free molecule was checked against measurements, and such a one also has the error of the face's vacuum level. The lines are for this coverage, and include the field of the species in the other cells. In three PBEsol tests outside metals, a quarter of the coverage moved a line by 0.14 to 0.37 eV, or 14 to 27% of the species' change to the vacuum level. A line also depends on its structure: bonds 0.02 Å shorter moved one molecule's Hf 4f by 0.22 eV.", "not_calculated": "The lines of 2 further sorts of atom in or beside the species.", "substrate": {"about": "Its own lines are of a hole on one atom near the clean slab's middle, which is only 5 Å under its outermost atoms, moved by their initial-state shifts to the mean of that element's atoms there.", "binding_energy_eV": {"Hf 4f7/2": {"r²SCAN": 22.11, "HSE06": 22.1, "PBEsol": 21.76}, "O 1s": {"r²SCAN": 536.05, "HSE06": 536.04, "PBEsol": 536.18}}, "standard_deviation_of_those_atoms'_levels_in_r²SCAN_eV": {"Hf": 0.02, "O": 0.19}, "electronic_permittivity_in_the_slab's_middle_in_r²SCAN": 4.2, "change_of_the_vacuum_level_from_the_clean_face's_in_r²SCAN_eV": -0.36}, "lines": [{"line": "O 1s", "atom": "O1", "which_is": "O in OH, bonded to H, and to 2 Hf of the surface", "atoms_like_it_with_itself": 1, "bond_lengths_ang": {"H": [0.96], "surface Hf": [2.13, 2.21]}, "height_over_the_clean_face's_outermost_heavy_atom_ang": 0.2, "binding_energy_eV": {"r²SCAN": 537.33, "HSE06": 537.33, "PBEsol": 537.36}, "shifts": [{"from": "the substrate's own line", "eV": {"r²SCAN": 1.29, "HSE06": 1.29, "PBEsol": 1.18}, "initial-state_part_in_r²SCAN_eV": 0.17, "final-state_part_in_r²SCAN_eV": 1.12}, {"from": "free H2O's O bonded to 2 H", "eV": {"r²SCAN": -2.57, "HSE06": -2.57, "PBEsol": -2.54}, "initial-state_part_in_r²SCAN_eV": 0.6, "final-state_part_in_r²SCAN_eV": -3.17}], "in_r²SCAN": {"bader_charge_without_and_with_the_hole_e": [-1.29, null], "species'_gain_of_bader_electrons_with_the_hole": 0.3, "correction_for_the_hole's_images_already_included_eV": 2.97}}, {"line": "Hf 4f7/2", "atom": "Hf2", "which_is": "surface Hf bonded to 5 O, and to O of the species", "atoms_like_it_with_itself": 2, "bond_lengths_ang": {"O": [2.0, 2.07, 2.09, 2.11, 2.23], "species O": [2.21]}, "height_over_the_clean_face's_outermost_heavy_atom_ang": -0.9, "binding_energy_eV": {"r²SCAN": 22.02, "HSE06": 22.01, "PBEsol": 21.69}, "shifts": [{"from": "the substrate's own line", "eV": {"r²SCAN": -0.09, "HSE06": -0.09, "PBEsol": -0.07}, "initial-state_part_in_r²SCAN_eV": -0.29, "final-state_part_in_r²SCAN_eV": 0.2}], "in_r²SCAN": {"bader_charge_without_and_with_the_hole_e": [2.63, 2.77], "range_of_the_like_atoms'_initial-state_shifts_from_this_one_eV": [0.0, 0.25], "correction_for_the_hole's_images_already_included_eV": 2.82}}, {"line": "O 1s", "atom": "O3", "which_is": "surface O bonded to H and 2 Hf", "atoms_like_it_with_itself": 1, "bond_lengths_ang": {"H": [0.96], "Hf": [2.07, 2.34]}, "height_over_the_clean_face's_outermost_heavy_atom_ang": 0.2, "binding_energy_eV": {"r²SCAN": 537.75, "HSE06": 537.74, "PBEsol": 537.76}, "shifts": [{"from": "the substrate's own line", "eV": {"r²SCAN": 1.7, "HSE06": 1.7, "PBEsol": 1.58}, "initial-state_part_in_r²SCAN_eV": 0.51, "final-state_part_in_r²SCAN_eV": 1.19}], "in_r²SCAN": {"bader_charge_without_and_with_the_hole_e": [-1.33, -0.85], "correction_for_the_hole's_images_already_included_eV": 2.99}}, {"line": "O 1s", "atom": "O4", "which_is": "surface O bonded to 4 Hf", "atoms_like_it_with_itself": 1, "bond_lengths_ang": {"Hf": [2.07, 2.16, 2.19, 2.44]}, "height_over_the_clean_face's_outermost_heavy_atom_ang": -2.8, "binding_energy_eV": {"r²SCAN": 536.28, "HSE06": 536.31, "PBEsol": 536.4}, "shifts": [{"from": "the substrate's own line", "eV": {"r²SCAN": 0.24, "HSE06": 0.26, "PBEsol": 0.22}, "initial-state_part_in_r²SCAN_eV": 0.18, "final-state_part_in_r²SCAN_eV": 0.06}], "in_r²SCAN": {"bader_charge_without_and_with_the_hole_e": [-1.35, -0.82], "correction_for_the_hole's_images_already_included_eV": 2.7}}, {"line": "O 1s", "atom": "O5", "which_is": "surface O bonded to 3 Hf", "atoms_like_it_with_itself": 1, "bond_lengths_ang": {"Hf": [2.08, 2.08, 2.32]}, "height_over_the_clean_face's_outermost_heavy_atom_ang": -2.5, "binding_energy_eV": {"r²SCAN": 535.74, "HSE06": 535.74, "PBEsol": 535.87}, "shifts": [{"from": "the substrate's own line", "eV": {"r²SCAN": -0.3, "HSE06": -0.31, "PBEsol": -0.31}, "initial-state_part_in_r²SCAN_eV": -0.24, "final-state_part_in_r²SCAN_eV": -0.06}], "in_r²SCAN": {"bader_charge_without_and_with_the_hole_e": [-1.33, -0.81], "correction_for_the_hole's_images_already_included_eV": 2.69}}], "agreement_of_the_functionals": {"shifts_whose_sign_they_agree_on": 5, "shifts_whose_sign_they_disagree_on": 0, "other_shifts_within_0.1_eV_of_zero_in_one_or_more": 1, "their_mean_span": "0.06 eV, or 6% of the shifts' mean size"}, "clean_face's_top_atoms'_binding_energies_in_r²SCAN_eV": ["O bonded to 2 Hf, 0.3 Å deep: 535.15", "Hf bonded to 5 O, 0.9 Å deep: 22.14", "Hf bonded to 6 O, 1.1 Å deep: 21.97", "O bonded to 3 Hf, 1.7 Å deep: 536.33", "O bonded to 4 Hf, 2.0 Å deep: 536.36", "O bonded to 4 Hf, 2.6 Å deep: 536.13"], "structure": {"about": "In Å, with z along the outward normal. The atoms with lines are numbered, and the rest of the species and the slab's nearest atoms follow.", "cell_ang": [[10.179, 0.0, 0.0], [0.0, 10.368, 0.0], [0.0, 0.0, 22.0]], "atoms": ["O1 0.00 0.00 0.00", "Hf2 1.04 1.61 -1.12", "O3 0.22 5.97 -0.08", "O4 2.91 5.24 -3.00", "O5 -0.14 -2.42 -2.77", "H -0.54 0.32 0.73", "H 0.21 5.99 0.88", "O -0.13 3.00 -0.29", "Hf 4.31 6.35 -4.05", "O 2.39 2.99 -1.84", "Hf 1.83 6.21 -1.35", "Hf -0.75 -3.94 -4.04", "Hf 1.43 -1.41 -3.68", "O 2.72 0.48 -0.61", "O 0.35 0.15 -2.49", "Hf -1.26 -0.82 -1.51", "Hf 1.48 3.78 -3.70", "O 0.08 2.61 -2.87", "Hf -1.20 4.48 -1.19", "O -2.55 0.31 -0.48", "Hf 4.11 3.90 -1.36", "O 0.38 5.24 -2.44", "O 5.42 5.27 -2.32", "O 2.31 8.08 -1.77", "O 3.28 5.39 -0.34", "O 0.36 -2.47 -5.43", "O 2.69 -2.80 -4.48", "O -2.74 -2.18 -1.84", "O -2.36 -2.70 -4.52", "O 3.46 5.52 -5.81"]}, "run_times": ["the ground state of a slab in VASP, in PBEsol and then r²SCAN and then HSE06, with its answer to a field (99 atoms): 1,221 s on 16 vCPUs (AMD EPYC).", "a core hole of a slab in VASP, in PBEsol and then r²SCAN and then HSE06, 5 runs (99 atoms): 816 to 1,366 s each on 16 vCPUs (AMD EPYC, Intel Xeon)."]}